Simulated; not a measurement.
{"formula": "Cd(NH2)I", "space_group": "Pmma", "property": "band gap", "method": {"name": "HSE06, without phonons or spin–orbit coupling, but for the values that name the coupling", "program": "dft", "known_error": "In our tests on 150 semiconductors to which it gave 1 to 4 eV, HSE06 missed the measured gap by 0.3 eV on average, and was up to about 1 eV too narrow in ionic ones."}, "notes": ["The change that spin–orbit coupling makes to the gap is from HSE06 made self-consistent with it.", "In our tests on 16 gaps under 4 eV, HSE06 with the coupling was 0.2 eV narrower than measured on average, and it can be 1 eV narrower in an ionic crystal.", "Coordinates of k are in the reciprocal axes of the conventional cell."], "structure": {"cell": {"a": 6.828, "b": 4.448, "c": 6.067}, "sites": [["Cd", "2a", 0, 0, 0], ["N", "2e", 0.25, 0, 0.2134], ["H", "4k", 0.25, 0.1815, 0.316], ["I", "2f", 0.25, 0.5, 0.7367]], "relaxed_in": "r²SCAN+rVV10", "starting_structure": "a calculated one, made by putting other elements into a structure from the Materials Project or the Crystallography Open Database and relaxing it with the learned potential PET-OMat"}, "values": {"band_gap_eV": 3.43, "gap_type": "indirect", "valence_top_at": "zone-boundary point k = (0, 0, 0.5)", "conduction_bottom_at": "Γ", "least_direct_gap_eV": 3.62, "least_direct_gap_at": "Γ", "band_gap_with_spin_orbit_eV": 3.31, "least_direct_gap_with_spin_orbit_eV": 3.45}, "ground_state": {"method": "r²SCAN+rVV10", "program": "dft", "energy_above_hull_meV_per_atom": 11, "band_gap_eV": 2.75, "band_gap_with_spin_orbit_eV": 2.67, "magnetic_order": "none"}, "run_times": {"this_property": ["HSE06 single point with band energies, 2 runs (10 atoms, bands at 1 k-point): 9 s (24 k-points) and 13 s (54 k-points) on 16 vCPUs.", "HSE06+SOC single point with band energies (10 atoms, 24 k-points, bands at 1 k-point): 33 s on 16 vCPUs (AMD EPYC).", "Together these used 15 vCPU-minutes."]}}